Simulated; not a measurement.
{"formula": "HoPd3S4", "space_group": "Pm-3n", "property": "Bader charges", "method": {"name": "r²SCAN, with Bader's analysis of the density", "program": "our DFT code", "known_error": "In our tests on ten compounds of lanthanides with 4f in the core, our DFT code's charge on the lanthanide was 0.03 to 0.08 e higher than VASP's, and no other element's differed by more."}, "notes": ["A Bader charge is not an oxidation state: in a salt it's usually smaller, and in an alloy it also counts how the atoms share the space.", "Our own script averages the atoms' charges, and gives any maximum of the density on a bond between two like atoms of a non-metal or metalloid to those atoms.", "Electrons between the atoms, as in an electride, count as an atom's unless the density has a maximum there.", "The remaining notes are on the crystal's structure and ground state.", "Ho is calculated as trivalent, with its 4f electrons held in the core, so their moment and levels are left out. Its PAW file is pslibrary's, regenerated with an added f projector that was set by agreement with VASP."], "values": {"mean_charges_e": {"Ho": 2.02, "Pd": 0.3, "S": -0.73}, "mean_basin_volumes_Å3": {"Ho": 15.2, "Pd": 17.9, "S": 19.6}}, "structure": {"cell": {"a": 6.658}, "sites": [["Ho", "2a", 0, 0, 0], ["Pd", "6c", 0.25, 0, 0.5], ["S", "8e", 0.25, 0.25, 0.25]], "relaxed_in": "r²SCAN", "starting_structure": "a calculated one from the Materials Project"}, "ground_state": {"method": "r²SCAN", "program": "our DFT code", "energy_above_hull_meV_per_atom": 9, "magnetic_order_without_4f_moments": "none"}, "run_times": {"this_property": ["Our DFT code, r²SCAN single point with Bader charges (16 atoms, 500 k-points): 27 s on 4 vCPUs (AMD EPYC)."]}}